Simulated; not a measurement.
{"material": "amorphous Hf₀.₇Ti₀.₃O₂ on 4H-SiC", "family": "amorphous insulators on GaN and silicon carbide", "design": {"channel": "4H-SiC", "host": "Hf", "guest": "Ti", "share": 0.3, "nitrogen": 0}, "what": "one periodic stack of amorphous Hf₀.₇Ti₀.₃O₂ and 4H-SiC(0001), with two interfaces", "formula": "Hf21Ti9C120H24O72Si120", "method": "Quenched from the melt with the learned potential PET-MAD, and partly relaxed in r²SCAN with the channel's inner planes held. The barriers use this stack's line-up, HSE06 edges for the channel, and dielectric-dependent PBE0 edges for the vibrating glass. The channel is two mirrored halves, whose backs are capped with hydrogen and face each other across a gap.", "check_against_measurements": {"summary": "Barriers for holes were compared with 18 photoemission values from three groups, mostly of simple oxides on GaN. A change of insulator within one group's values was 0.63 eV off, against 1.03 eV for predicting no change, but among the metal oxides alone it was hardly better than predicting no change. Barriers for electrons failed the same check (1.6 eV off, no better than no change), and oxynitrides, the interface's own dipole and the other properties are unchecked.", "properties": {"barrier for holes": {"bar": "missed, with an error in a change of 0.63 eV, where 0.5 was allowed and predicting no change gives 1.03", "least_change_taken_as_resolved": "0.65 eV"}}, "failed": {"barrier for electrons": "an error in a change of 1.63 eV, against a bar of 0.50 and 1.60 for predicting no change"}}, "caveats": ["The hybrid's gaps of these glasses can miss those of real films by about 2 eV either way. Silica's is 9.9 eV against a measured 8.9 (Afanas'ev and Stesmans, 2000), and MgO's barriers on GaN are 2.3 eV for holes and 0.1 for electrons, against a measured 1.2 and 2.8 (Supardan and colleagues, 2019)."], "caution": "Some of these results are doubtful; see the notes after them.", "against_photoemission": "This very pair wasn't compared. In the check's HfO₂ on 4H-SiC, the insulator's conduction edge over the channel's valence edge is 0.23 eV above one group's measured value, and the barrier for holes is 0.57 eV above one group's measured value. This design may miss by another amount.", "quench_ps": 13.8, "barriers_ev": {"electrons": 0.203, "holes": 1.95}, "r2scan_gap_at_one_k_point_ev": 1.67, "largest_force_left_ev_angstrom": 0.093, "structure_from_learned_potential": {"lattice_angstrom": [[9.228, 5.328, 0.0], [-9.228, 5.328, 0.0], [0.0, 0.0, 43.247]], "sites_fractional": [["Si", 0.999, 0.5035, 0.6336], ["Si", 0.1642, 0.8353, 0.633], ["Si", 0.9971, 0.003, 0.6348], ["Si", 0.1666, 0.3404, 0.6345], ["Si", 0.3304, 0.67, 0.6352], ["Si", 0.3312, 0.1703, 0.6345], ["Si", 0.499, 0.503, 0.6325], ["Si", 0.6681, 0.8379, 0.6345], ["Si", 0.4969, 0.0022, 0.6336], ["Si", 0.6654, 0.3373, 0.6338], ["Si", 0.8321, 0.6711, 0.6324], ["Si", 0.8315, 0.1709, 0.6338], ["C", 0.1653, 0.6689, 0.6192], ["C", 0.3302, 0.0026, 0.6194], ["C", 0.1645, 0.1708, 0.6206], ["C", 0.3328, 0.505, 0.6196], ["C", 0.4987, 0.8346, 0.6203], ["C", 0.4987, 0.335, 0.6192], ["C", 0.6664, 0.6705, 0.6188], ["C", 0.8326, 0.0044, 0.6194], ["C", 0.6639, 0.1696, 0.6195], ["C", 0.8328, 0.5034, 0.6192], ["C", 0.999, 0.8371, 0.6192], ["C", 0.9994, 0.3375, 0.6194], ["Si", 0.1666, 0.6668, 0.5755], ["Si", 0.3327, 0.0005, 0.5756], ["Si", 0.166, 0.1675, 0.5761], ["Si", 0.333, 0.5011, 0.5757], ["Si", 0.4997, 0.8331, 0.5761], ["Si", 0.4997, 0.3331, 0.5755], ["Si", 0.6667, 0.6675, 0.5753], ["Si", 0.8332, 0.0008, 0.5758], ["Si", 0.666, 0.1671, 0.5757], ["Si", 0.8333, 0.5004, 0.5754], ["Si", 0.9999, 0.8341, 0.5754], ["Si", 0.0001, 0.334, 0.5756], ["C", 0.1667, 0.5, 0.561], ["C", 0.3333, 0.8333, 0.561], ["C", 0.1667, 1.0, 0.561], ["C", 0.3333, 0.3333, 0.561], ["C", 0.5, 0.6667, 0.561], ["C", 0.5, 0.1667, 0.561], ["C", 0.6667, 0.5, 0.561], ["C", 0.8333, 0.8333, 0.561], ["C", 0.6667, 1.0, 0.561], ["C", 0.8333, 0.3333, 0.561], ["C", 0.0, 0.6667, 0.561], ["C", 0.0, 0.1667, 0.561], ["Si", 0.1667, 0.5, 0.5172], ["Si", 0.3333, 0.8333, 0.5172], ["Si", 0.1667, 1.0, 0.5172], ["Si", 0.3333, 0.3333, 0.5172], ["Si", 0.5, 0.6667, 0.5172], ["Si", 0.5, 0.1667, 0.5172], ["Si", 0.6667, 0.5, 0.5172], ["Si", 0.8333, 0.8333, 0.5172], ["Si", 0.6667, 1.0, 0.5172], ["Si", 0.8333, 0.3333, 0.5172], ["Si", 0.0, 0.6667, 0.5172], ["Si", 0.0, 0.1667, 0.5172], ["C", 0.1667, 0.6667, 0.5026], ["C", 0.3333, 0.0, 0.5026], ["C", 0.1667, 0.1667, 0.5026], ["C", 0.3333, 0.5, 0.5026], ["C", 0.5, 0.8333, 0.5026], ["C", 0.5, 0.3333, 0.5026], ["C", 0.6667, 0.6667, 0.5026], ["C", 0.8333, 0.0, 0.5026], ["C", 0.6667, 0.1667, 0.5026], ["C", 0.8333, 0.5, 0.5026], ["C", 0.0, 0.8333, 0.5026], ["C", 0.0, 0.3333, 0.5026], ["Si", 0.1667, 0.6667, 0.459], ["Si", 0.3333, 0.0, 0.459], ["Si", 0.1667, 0.1667, 0.459], ["Si", 0.3333, 0.5, 0.459], ["Si", 0.5, 0.8333, 0.459], ["Si", 0.5, 0.3333, 0.459], ["Si", 0.6667, 0.6667, 0.459], ["Si", 0.8333, 0.0, 0.459], ["Si", 0.6667, 0.1667, 0.459], ["Si", 0.8333, 0.5, 0.459], ["Si", 0.0, 0.8333, 0.459], ["Si", 0.0, 0.3333, 0.459], ["C", 1.0, 0.5, 0.4446], ["C", 0.1667, 0.8333, 0.4446], ["C", 0.0, 0.0, 0.4446], ["C", 0.1667, 0.3333, 0.4446], ["C", 0.3333, 0.6667, 0.4446], ["C", 0.3333, 0.1667, 0.4446], ["C", 0.5, 0.5, 0.4446], ["C", 0.6667, 0.8333, 0.4446], ["C", 0.5, 1.0, 0.4446], ["C", 0.6667, 0.3333, 0.4446], ["C", 0.8333, 0.6667, 0.4446], ["C", 0.8333, 0.1667, 0.4446], ["Si", 1.0, 0.5, 0.4008], ["Si", 0.1667, 0.8333, 0.4008], ["Si", 0.0, 0.0, 0.4008], ["Si", 0.1667, 0.3333, 0.4008], ["Si", 0.3333, 0.6667, 0.4008], ["Si", 0.3333, 0.1667, 0.4008], ["Si", 0.5, 0.5, 0.4008], ["Si", 0.6667, 0.8333, 0.4008], ["Si", 0.5, 1.0, 0.4008], ["Si", 0.6667, 0.3333, 0.4008], ["Si", 0.8333, 0.6667, 0.4008], ["Si", 0.8333, 0.1667, 0.4008], ["C", 0.1667, 0.6667, 0.3862], ["C", 0.3333, 0.0, 0.3862], ["C", 0.1667, 0.1667, 0.3862], ["C", 0.3333, 0.5, 0.3862], ["C", 0.5, 0.8333, 0.3862], ["C", 0.5, 0.3333, 0.3862], ["C", 0.6667, 0.6667, 0.3862], ["C", 0.8333, 0.0, 0.3862], ["C", 0.6667, 0.1667, 0.3862], ["C", 0.8333, 0.5, 0.3862], ["C", 0.0, 0.8333, 0.3862], ["C", 0.0, 0.3333, 0.3862], ["H", 0.1667, 0.6667, 0.3615], ["H", 0.3333, 0.0, 0.3615], ["H", 0.1667, 0.1667, 0.3615], ["H", 0.3333, 0.5, 0.3615], ["H", 0.5, 0.8333, 0.3615], ["H", 0.5, 0.3333, 0.3615], ["H", 0.6667, 0.6667, 0.3615], ["H", 0.8333, 0.0, 0.3615], ["H", 0.6667, 0.1667, 0.3615], ["H", 0.8333, 0.5, 0.3615], ["H", 0.0, 0.8333, 0.3615], ["H", 0.0, 0.3333, 0.3615], ["Si", 0.9999, 0.4989, 0.9999], ["Si", 0.1661, 0.8328, 0.0019], ["Si", 0.0007, 0.0026, 0.9994], ["Si", 0.1671, 0.3358, 0.9987], ["Si", 0.3353, 0.665, 0.9988], ["Si", 0.3328, 0.1649, 0.0004], ["Si", 0.5019, 0.5007, 0.9992], ["Si", 0.6681, 0.8344, 0.9999], ["Si", 0.4984, 0.999, 0.0006], ["Si", 0.667, 0.3327, 0.9992], ["Si", 0.8309, 0.6652, 0.0009], ["Si", 0.8324, 0.168, 0.9993], ["C", 0.1678, 0.6654, 0.0139], ["C", 0.3324, 0.999, 0.0155], ["C", 0.1679, 0.1691, 0.0138], ["C", 0.335, 0.5001, 0.014], ["C", 0.4993, 0.8328, 0.014], ["C", 0.5003, 0.3331, 0.0136], ["C", 0.6662, 0.6668, 0.0149], ["C", 0.8339, 0.0017, 0.014], ["C", 0.6647, 0.1658, 0.0143], ["C", 0.8336, 0.4988, 0.0146], ["C", 0.9991, 0.8337, 0.0144], ["C", 0.0001, 0.3336, 0.0143], ["Si", 0.167, 0.6661, 0.0581], ["Si", 0.3333, 1.0, 0.0587], ["Si", 0.1669, 0.1675, 0.0578], ["Si", 0.3337, 0.5001, 0.0578], ["Si", 0.4997, 0.833, 0.058], ["Si", 0.5001, 0.3335, 0.0578], ["Si", 0.6663, 0.6666, 0.0583], ["Si", 0.8335, 0.0005, 0.0578], ["Si", 0.6663, 0.1666, 0.058], ["Si", 0.8333, 0.4994, 0.0582], ["Si", 0.9997, 0.8336, 0.0583], ["Si", 0.0, 0.3334, 0.0579], ["C", 0.1667, 0.5, 0.0727], ["C", 0.3333, 0.8333, 0.0727], ["C", 0.1667, 1.0, 0.0727], ["C", 0.3333, 0.3333, 0.0727], ["C", 0.5, 0.6667, 0.0727], ["C", 0.5, 0.1667, 0.0727], ["C", 0.6667, 0.5, 0.0727], ["C", 0.8333, 0.8333, 0.0727], ["C", 0.6667, 1.0, 0.0727], ["C", 0.8333, 0.3333, 0.0727], ["C", 0.0, 0.6667, 0.0727], ["C", 0.0, 0.1667, 0.0727], ["Si", 0.1667, 0.5, 0.1164], ["Si", 0.3333, 0.8333, 0.1164], ["Si", 0.1667, 1.0, 0.1164], ["Si", 0.3333, 0.3333, 0.1164], ["Si", 0.5, 0.6667, 0.1164], ["Si", 0.5, 0.1667, 0.1164], ["Si", 0.6667, 0.5, 0.1164], ["Si", 0.8333, 0.8333, 0.1164], ["Si", 0.6667, 1.0, 0.1164], ["Si", 0.8333, 0.3333, 0.1164], ["Si", 0.0, 0.6667, 0.1164], ["Si", 0.0, 0.1667, 0.1164], ["C", 0.1667, 0.6667, 0.131], ["C", 0.3333, 0.0, 0.131], ["C", 0.1667, 0.1667, 0.131], ["C", 0.3333, 0.5, 0.131], ["C", 0.5, 0.8333, 0.131], ["C", 0.5, 0.3333, 0.131], ["C", 0.6667, 0.6667, 0.131], ["C", 0.8333, 0.0, 0.131], ["C", 0.6667, 0.1667, 0.131], ["C", 0.8333, 0.5, 0.131], ["C", 0.0, 0.8333, 0.131], ["C", 0.0, 0.3333, 0.131], ["Si", 0.1667, 0.6667, 0.1747], ["Si", 0.3333, 0.0, 0.1747], ["Si", 0.1667, 0.1667, 0.1747], ["Si", 0.3333, 0.5, 0.1747], ["Si", 0.5, 0.8333, 0.1747], ["Si", 0.5, 0.3333, 0.1747], ["Si", 0.6667, 0.6667, 0.1747], ["Si", 0.8333, 0.0, 0.1747], ["Si", 0.6667, 0.1667, 0.1747], ["Si", 0.8333, 0.5, 0.1747], ["Si", 0.0, 0.8333, 0.1747], ["Si", 0.0, 0.3333, 0.1747], ["C", 1.0, 0.5, 0.1891], ["C", 0.1667, 0.8333, 0.1891], ["C", 0.0, 0.0, 0.1891], ["C", 0.1667, 0.3333, 0.1891], ["C", 0.3333, 0.6667, 0.1891], ["C", 0.3333, 0.1667, 0.1891], ["C", 0.5, 0.5, 0.1891], ["C", 0.6667, 0.8333, 0.1891], ["C", 0.5, 1.0, 0.1891], ["C", 0.6667, 0.3333, 0.1891], ["C", 0.8333, 0.6667, 0.1891], ["C", 0.8333, 0.1667, 0.1891], ["Si", 1.0, 0.5, 0.2329], ["Si", 0.1667, 0.8333, 0.2329], ["Si", 0.0, 0.0, 0.2329], ["Si", 0.1667, 0.3333, 0.2329], ["Si", 0.3333, 0.6667, 0.2329], ["Si", 0.3333, 0.1667, 0.2329], ["Si", 0.5, 0.5, 0.2329], ["Si", 0.6667, 0.8333, 0.2329], ["Si", 0.5, 1.0, 0.2329], ["Si", 0.6667, 0.3333, 0.2329], ["Si", 0.8333, 0.6667, 0.2329], ["Si", 0.8333, 0.1667, 0.2329], ["C", 0.1667, 0.6667, 0.2475], ["C", 0.3333, 0.0, 0.2475], ["C", 0.1667, 0.1667, 0.2475], ["C", 0.3333, 0.5, 0.2475], ["C", 0.5, 0.8333, 0.2475], ["C", 0.5, 0.3333, 0.2475], ["C", 0.6667, 0.6667, 0.2475], ["C", 0.8333, 0.0, 0.2475], ["C", 0.6667, 0.1667, 0.2475], ["C", 0.8333, 0.5, 0.2475], ["C", 0.0, 0.8333, 0.2475], ["C", 0.0, 0.3333, 0.2475], ["H", 0.1667, 0.6667, 0.2722], ["H", 0.3333, 0.0, 0.2722], ["H", 0.1667, 0.1667, 0.2722], ["H", 0.3333, 0.5, 0.2722], ["H", 0.5, 0.8333, 0.2722], ["H", 0.5, 0.3333, 0.2722], ["H", 0.6667, 0.6667, 0.2722], ["H", 0.8333, 0.0, 0.2722], ["H", 0.6667, 0.1667, 0.2722], ["H", 0.8333, 0.5, 0.2722], ["H", 0.0, 0.8333, 0.2722], ["H", 0.0, 0.3333, 0.2722], ["O", 0.1515, 0.6702, 0.9108], ["Hf", 0.8332, 0.8814, 0.704], ["O", 0.0579, 0.2546, 0.8434], ["O", 0.2059, 0.1499, 0.9038], ["O", 0.3299, 0.175, 0.672], ["O", 0.4081, 0.3738, 0.8508], ["Hf", 0.0091, 0.1964, 0.757], ["Hf", 0.7079, 0.7924, 0.8133], ["O", 0.4806, 0.993, 0.6709], ["O", 0.068, 0.8168, 0.8533], ["O", 0.6786, 0.3561, 0.6722], ["O", 0.3357, 0.5338, 0.9017], ["O", 0.3109, 0.6708, 0.6738], ["O", 0.628, 0.6159, 0.908], ["O", 0.3546, 0.2732, 0.782], ["O", 0.2773, 0.5018, 0.8316], ["O", 0.9662, 0.7983, 0.725], ["Ti", 0.3298, 0.9935, 0.9424], ["O", 0.8176, 0.4934, 0.9143], ["Hf", 0.4864, 0.6908, 0.753], ["O", 0.5135, 0.5084, 0.9611], ["Hf", 0.8702, 0.131, 0.864], ["O", 0.7065, 0.1465, 0.8956], ["O", 0.9854, 0.9895, 0.6723], ["O", 0.1392, 0.1731, 0.7281], ["O", 0.6721, 0.0154, 0.8411], ["O", 0.4787, 0.9941, 0.9621], ["Hf", 0.9987, 0.7015, 0.7678], ["O", 0.5199, 0.3182, 0.9074], ["O", 0.8288, 0.6566, 0.9633], ["O", 0.659, 0.6821, 0.7251], ["O", 0.8936, 0.034, 0.9001], ["Hf", 0.668, 0.1954, 0.8159], ["O", 0.1416, 0.6822, 0.7236], ["O", 0.8266, 0.0246, 0.7328], ["O", 0.6677, 0.175, 0.729], ["O", 0.9923, 0.5422, 0.7888], ["Hf", 0.3153, 0.1775, 0.7169], ["O", 0.1751, 0.3678, 0.6722], ["O", 0.0085, 0.3578, 0.7239], ["O", 0.1695, 0.8613, 0.7899], ["Hf", 0.3492, 0.8637, 0.7027], ["Ti", 0.1768, 0.7545, 0.8698], ["O", 0.3509, 0.8495, 0.8437], ["Ti", 0.1793, 0.4922, 0.7016], ["Hf", 0.8206, 0.3182, 0.7021], ["O", 0.3458, 0.7211, 0.782], ["Hf", 0.983, 0.6735, 0.9333], ["O", 0.5083, 0.5035, 0.67], ["O", 0.8079, 0.1686, 0.7809], ["O", 0.0057, 0.5064, 0.9611], ["O", 0.3228, 0.5333, 0.728], ["Ti", 0.6338, 0.4733, 0.9294], ["O", 0.3312, 0.1425, 0.9623], ["Hf", 0.1644, 0.4864, 0.9291], ["O", 0.57, 0.6978, 0.8468], ["O", 0.8379, 0.5178, 0.7207], ["O", 0.1701, 0.835, 0.963], ["O", 0.3125, 0.9993, 0.7265], ["O", 0.166, 0.3514, 0.9613], ["O", 0.3571, 0.9975, 0.8991], ["O", 0.5096, 0.8298, 0.902], ["O", 0.8769, 0.7596, 0.7942], ["O", 0.5139, 0.3597, 0.7284], ["O", 0.3384, 0.654, 0.9604], ["O", 0.6473, 0.8674, 0.7787], ["O", 0.9892, 0.3446, 0.9067], ["Hf", 0.6532, 0.5194, 0.6994], ["O", 0.5145, 0.0277, 0.7859], ["O", 0.2248, 0.1095, 0.8385], ["O", 0.1019, 0.5869, 0.8524], ["O", 0.5586, 0.5961, 0.7861], ["O", 0.0062, 0.0108, 0.9622], ["Ti", 0.0324, 0.0222, 0.92], ["O", 0.8332, 0.6729, 0.6715], ["Hf", 0.2288, 0.2851, 0.8161], ["Ti", 0.0035, 0.6835, 0.6987], ["O", 0.1561, 0.8211, 0.6716], ["O", 0.6727, 0.3641, 0.7963], ["O", 0.0631, 0.0958, 0.7902], ["O", 0.0225, 0.8496, 0.9121], ["O", 0.8763, 0.9462, 0.8381], ["Hf", 0.5226, 0.6972, 0.9312], ["O", 0.6839, 0.8415, 0.6719], ["O", 0.8297, 0.1869, 0.671], ["O", 0.9975, 0.5089, 0.6727], ["O", 0.5163, 0.1537, 0.8493], ["Hf", 0.3718, 0.1918, 0.8756], ["O", 0.6726, 0.3375, 0.9612], ["O", 0.5046, 0.8644, 0.7294], ["O", 0.826, 0.1814, 0.9622], ["Hf", 0.8036, 0.2934, 0.9282], ["Ti", 0.6667, 0.0394, 0.7542], ["Hf", 0.0485, 0.4386, 0.8205], ["O", 0.6593, 0.8281, 0.9626], ["Hf", 0.5486, 0.4123, 0.7741], ["O", 0.1278, 0.3641, 0.7852], ["Ti", 0.3478, 0.8671, 0.8001], ["Hf", 0.0491, 0.9393, 0.8207], ["O", 0.8515, 0.3055, 0.8397], ["Ti", 0.4097, 0.5423, 0.861], ["Hf", 0.5268, 0.9838, 0.8753]]}, "structure_after_r2scan": {"lattice_angstrom": [[9.228, 5.328, 0.0], [-9.228, 5.328, 0.0], [0.0, 0.0, 43.247]], "sites_fractional": [["Si", 0.0003, 0.5007, 0.6336], ["Si", 0.1659, 0.8329, 0.6329], ["Si", 0.9989, 0.0007, 0.6345], ["Si", 0.1677, 0.3374, 0.6342], ["Si", 0.3316, 0.6671, 0.6349], ["Si", 0.3329, 0.1677, 0.634], ["Si", 0.5007, 0.5005, 0.6327], ["Si", 0.6695, 0.8357, 0.6344], ["Si", 0.4982, 0.9995, 0.6337], ["Si", 0.6671, 0.3344, 0.6338], ["Si", 0.8335, 0.6685, 0.6323], ["Si", 0.8331, 0.1685, 0.6337], ["C", 0.1663, 0.6666, 0.6191], ["C", 0.3318, 0.0004, 0.6193], ["C", 0.166, 0.1686, 0.6204], ["C", 0.3343, 0.5026, 0.6196], ["C", 0.5, 0.8327, 0.6203], ["C", 0.5003, 0.333, 0.6192], ["C", 0.6674, 0.6683, 0.6189], ["C", 0.834, 0.0024, 0.6193], ["C", 0.6651, 0.1671, 0.6196], ["C", 0.8339, 0.5011, 0.6193], ["C", 0.0004, 0.8347, 0.6192], ["C", 0.0005, 0.3351, 0.6193], ["Si", 0.1666, 0.6663, 0.5755], ["Si", 0.3329, 0.0, 0.5756], ["Si", 0.1662, 0.167, 0.576], ["Si", 0.3334, 0.5007, 0.5757], ["Si", 0.4999, 0.8327, 0.5761], ["Si", 0.5001, 0.3328, 0.5755], ["Si", 0.6668, 0.6671, 0.5754], ["Si", 0.8334, 0.0005, 0.5758], ["Si", 0.666, 0.1666, 0.5757], ["Si", 0.8335, 0.5, 0.5754], ["Si", 0.0, 0.8336, 0.5754], ["Si", 0.0002, 0.3336, 0.5756], ["C", 0.1667, 0.5, 0.561], ["C", 0.3333, 0.8333, 0.561], ["C", 0.1667, 1.0, 0.561], ["C", 0.3333, 0.3333, 0.561], ["C", 0.5, 0.6667, 0.561], ["C", 0.5, 0.1667, 0.561], ["C", 0.6667, 0.5, 0.561], ["C", 0.8333, 0.8333, 0.561], ["C", 0.6667, 1.0, 0.561], ["C", 0.8333, 0.3333, 0.561], ["C", 0.0, 0.6667, 0.561], ["C", 0.0, 0.1667, 0.561], ["Si", 0.1667, 0.5, 0.5172], ["Si", 0.3333, 0.8333, 0.5172], ["Si", 0.1667, 1.0, 0.5172], ["Si", 0.3333, 0.3333, 0.5172], ["Si", 0.5, 0.6667, 0.5172], ["Si", 0.5, 0.1667, 0.5172], ["Si", 0.6667, 0.5, 0.5172], ["Si", 0.8333, 0.8333, 0.5172], ["Si", 0.6667, 1.0, 0.5172], ["Si", 0.8333, 0.3333, 0.5172], ["Si", 0.0, 0.6667, 0.5172], ["Si", 0.0, 0.1667, 0.5172], ["C", 0.1667, 0.6667, 0.5026], ["C", 0.3333, 0.0, 0.5026], ["C", 0.1667, 0.1667, 0.5026], ["C", 0.3333, 0.5, 0.5026], ["C", 0.5, 0.8333, 0.5026], ["C", 0.5, 0.3333, 0.5026], ["C", 0.6667, 0.6667, 0.5026], ["C", 0.8333, 0.0, 0.5026], ["C", 0.6667, 0.1667, 0.5026], ["C", 0.8333, 0.5, 0.5026], ["C", 0.0, 0.8333, 0.5026], ["C", 0.0, 0.3333, 0.5026], ["Si", 0.1667, 0.6667, 0.459], ["Si", 0.3333, 0.0, 0.459], ["Si", 0.1667, 0.1667, 0.459], ["Si", 0.3333, 0.5, 0.459], ["Si", 0.5, 0.8333, 0.459], ["Si", 0.5, 0.3333, 0.459], ["Si", 0.6667, 0.6667, 0.459], ["Si", 0.8333, 0.0, 0.459], ["Si", 0.6667, 0.1667, 0.459], ["Si", 0.8333, 0.5, 0.459], ["Si", 0.0, 0.8333, 0.459], ["Si", 0.0, 0.3333, 0.459], ["C", 1.0, 0.5, 0.4446], ["C", 0.1667, 0.8333, 0.4446], ["C", 0.0, 0.0, 0.4446], ["C", 0.1667, 0.3333, 0.4446], ["C", 0.3333, 0.6667, 0.4446], ["C", 0.3333, 0.1667, 0.4446], ["C", 0.5, 0.5, 0.4446], ["C", 0.6667, 0.8333, 0.4446], ["C", 0.5, 1.0, 0.4446], ["C", 0.6667, 0.3333, 0.4446], ["C", 0.8333, 0.6667, 0.4446], ["C", 0.8333, 0.1667, 0.4446], ["Si", 1.0, 0.5, 0.4008], ["Si", 0.1667, 0.8333, 0.4008], ["Si", 0.0, 0.0, 0.4008], ["Si", 0.1667, 0.3333, 0.4008], ["Si", 0.3333, 0.6667, 0.4008], ["Si", 0.3333, 0.1667, 0.4008], ["Si", 0.5, 0.5, 0.4008], ["Si", 0.6667, 0.8333, 0.4008], ["Si", 0.5, 1.0, 0.4008], ["Si", 0.6667, 0.3333, 0.4008], ["Si", 0.8333, 0.6667, 0.4008], ["Si", 0.8333, 0.1667, 0.4008], ["C", 0.1667, 0.6667, 0.3862], ["C", 0.3333, 0.0, 0.3862], ["C", 0.1667, 0.1667, 0.3862], ["C", 0.3333, 0.5, 0.3862], ["C", 0.5, 0.8333, 0.3862], ["C", 0.5, 0.3333, 0.3862], ["C", 0.6667, 0.6667, 0.3862], ["C", 0.8333, 0.0, 0.3862], ["C", 0.6667, 0.1667, 0.3862], ["C", 0.8333, 0.5, 0.3862], ["C", 0.0, 0.8333, 0.3862], ["C", 0.0, 0.3333, 0.3862], ["H", 0.1667, 0.6667, 0.3615], ["H", 0.3333, 0.0, 0.3615], ["H", 0.1667, 0.1667, 0.3615], ["H", 0.3333, 0.5, 0.3615], ["H", 0.5, 0.8333, 0.3615], ["H", 0.5, 0.3333, 0.3615], ["H", 0.6667, 0.6667, 0.3615], ["H", 0.8333, 0.0, 0.3615], ["H", 0.6667, 0.1667, 0.3615], ["H", 0.8333, 0.5, 0.3615], ["H", 0.0, 0.8333, 0.3615], ["H", 0.0, 0.3333, 0.3615], ["Si", 0.9997, 0.4987, 0.0002], ["Si", 0.1662, 0.8341, 0.0004], ["Si", 0.9996, 0.9998, 0.9998], ["Si", 0.1658, 0.3333, 0.999], ["Si", 0.3353, 0.6637, 0.9988], ["Si", 0.3332, 0.1645, 0.0011], ["Si", 0.5017, 0.497, 1.0], ["Si", 0.6666, 0.831, 0.9992], ["Si", 0.4971, 0.9988, 0.9996], ["Si", 0.6672, 0.3308, 0.0001], ["Si", 0.8306, 0.663, 0.0011], ["Si", 0.8314, 0.1661, 0.9993], ["C", 0.1685, 0.6666, 0.0133], ["C", 0.3318, 0.9977, 0.0153], ["C", 0.1667, 0.1671, 0.0139], ["C", 0.3346, 0.4984, 0.014], ["C", 0.4994, 0.8324, 0.0133], ["C", 0.5007, 0.3315, 0.0144], ["C", 0.6658, 0.6651, 0.0148], ["C", 0.8324, 0.9993, 0.0136], ["C", 0.6643, 0.1637, 0.0143], ["C", 0.8334, 0.4976, 0.015], ["C", 0.999, 0.832, 0.0143], ["C", 0.9992, 0.3322, 0.0142], ["Si", 0.1673, 0.6668, 0.0578], ["Si", 0.333, 0.9993, 0.0585], ["Si", 0.1666, 0.1671, 0.0579], ["Si", 0.3337, 0.4997, 0.0578], ["Si", 0.4997, 0.8331, 0.0576], ["Si", 0.5002, 0.3331, 0.0582], ["Si", 0.6663, 0.6664, 0.0582], ["Si", 0.833, 0.9998, 0.0577], ["Si", 0.666, 0.1659, 0.058], ["Si", 0.8333, 0.4991, 0.0583], ["Si", 0.9999, 0.8332, 0.0581], ["Si", 0.9997, 0.333, 0.0579], ["C", 0.1667, 0.5, 0.0727], ["C", 0.3333, 0.8333, 0.0727], ["C", 0.1667, 1.0, 0.0727], ["C", 0.3333, 0.3333, 0.0727], ["C", 0.5, 0.6667, 0.0727], ["C", 0.5, 0.1667, 0.0727], ["C", 0.6667, 0.5, 0.0727], ["C", 0.8333, 0.8333, 0.0727], ["C", 0.6667, 1.0, 0.0727], ["C", 0.8333, 0.3333, 0.0727], ["C", 0.0, 0.6667, 0.0727], ["C", 0.0, 0.1667, 0.0727], ["Si", 0.1667, 0.5, 0.1164], ["Si", 0.3333, 0.8333, 0.1164], ["Si", 0.1667, 1.0, 0.1164], ["Si", 0.3333, 0.3333, 0.1164], ["Si", 0.5, 0.6667, 0.1164], ["Si", 0.5, 0.1667, 0.1164], ["Si", 0.6667, 0.5, 0.1164], ["Si", 0.8333, 0.8333, 0.1164], ["Si", 0.6667, 1.0, 0.1164], ["Si", 0.8333, 0.3333, 0.1164], ["Si", 0.0, 0.6667, 0.1164], ["Si", 0.0, 0.1667, 0.1164], ["C", 0.1667, 0.6667, 0.131], ["C", 0.3333, 0.0, 0.131], ["C", 0.1667, 0.1667, 0.131], ["C", 0.3333, 0.5, 0.131], ["C", 0.5, 0.8333, 0.131], ["C", 0.5, 0.3333, 0.131], ["C", 0.6667, 0.6667, 0.131], ["C", 0.8333, 0.0, 0.131], ["C", 0.6667, 0.1667, 0.131], ["C", 0.8333, 0.5, 0.131], ["C", 0.0, 0.8333, 0.131], ["C", 0.0, 0.3333, 0.131], ["Si", 0.1667, 0.6667, 0.1747], ["Si", 0.3333, 0.0, 0.1747], ["Si", 0.1667, 0.1667, 0.1747], ["Si", 0.3333, 0.5, 0.1747], ["Si", 0.5, 0.8333, 0.1747], ["Si", 0.5, 0.3333, 0.1747], ["Si", 0.6667, 0.6667, 0.1747], ["Si", 0.8333, 0.0, 0.1747], ["Si", 0.6667, 0.1667, 0.1747], ["Si", 0.8333, 0.5, 0.1747], ["Si", 0.0, 0.8333, 0.1747], ["Si", 0.0, 0.3333, 0.1747], ["C", 1.0, 0.5, 0.1891], ["C", 0.1667, 0.8333, 0.1891], ["C", 0.0, 0.0, 0.1891], ["C", 0.1667, 0.3333, 0.1891], ["C", 0.3333, 0.6667, 0.1891], ["C", 0.3333, 0.1667, 0.1891], ["C", 0.5, 0.5, 0.1891], ["C", 0.6667, 0.8333, 0.1891], ["C", 0.5, 1.0, 0.1891], ["C", 0.6667, 0.3333, 0.1891], ["C", 0.8333, 0.6667, 0.1891], ["C", 0.8333, 0.1667, 0.1891], ["Si", 1.0, 0.5, 0.2329], ["Si", 0.1667, 0.8333, 0.2329], ["Si", 0.0, 0.0, 0.2329], ["Si", 0.1667, 0.3333, 0.2329], ["Si", 0.3333, 0.6667, 0.2329], ["Si", 0.3333, 0.1667, 0.2329], ["Si", 0.5, 0.5, 0.2329], ["Si", 0.6667, 0.8333, 0.2329], ["Si", 0.5, 1.0, 0.2329], ["Si", 0.6667, 0.3333, 0.2329], ["Si", 0.8333, 0.6667, 0.2329], ["Si", 0.8333, 0.1667, 0.2329], ["C", 0.1667, 0.6667, 0.2475], ["C", 0.3333, 0.0, 0.2475], ["C", 0.1667, 0.1667, 0.2475], ["C", 0.3333, 0.5, 0.2475], ["C", 0.5, 0.8333, 0.2475], ["C", 0.5, 0.3333, 0.2475], ["C", 0.6667, 0.6667, 0.2475], ["C", 0.8333, 0.0, 0.2475], ["C", 0.6667, 0.1667, 0.2475], ["C", 0.8333, 0.5, 0.2475], ["C", 0.0, 0.8333, 0.2475], ["C", 0.0, 0.3333, 0.2475], ["H", 0.1667, 0.6667, 0.2722], ["H", 0.3333, 0.0, 0.2722], ["H", 0.1667, 0.1667, 0.2722], ["H", 0.3333, 0.5, 0.2722], ["H", 0.5, 0.8333, 0.2722], ["H", 0.5, 0.3333, 0.2722], ["H", 0.6667, 0.6667, 0.2722], ["H", 0.8333, 0.0, 0.2722], ["H", 0.6667, 0.1667, 0.2722], ["H", 0.8333, 0.5, 0.2722], ["H", 0.0, 0.8333, 0.2722], ["H", 0.0, 0.3333, 0.2722], ["O", 0.1456, 0.6653, 0.9109], ["Hf", 0.8375, 0.8717, 0.7029], ["O", 0.0681, 0.2382, 0.8432], ["O", 0.2235, 0.0806, 0.9094], ["O", 0.3341, 0.1701, 0.6716], ["O", 0.4097, 0.3471, 0.8558], ["Hf", 0.0207, 0.1858, 0.7581], ["Hf", 0.7164, 0.7717, 0.8123], ["O", 0.4835, 0.9881, 0.6712], ["O", 0.0822, 0.8071, 0.8543], ["O", 0.6823, 0.3504, 0.6724], ["O", 0.3243, 0.518, 0.9028], ["O", 0.3131, 0.6659, 0.6734], ["O", 0.5885, 0.5615, 0.9055], ["O", 0.3723, 0.2579, 0.7852], ["O", 0.2933, 0.4837, 0.8344], ["O", 0.9735, 0.7933, 0.7246], ["Ti", 0.3284, 0.0044, 0.9401], ["O", 0.8032, 0.4754, 0.9142], ["Hf", 0.4949, 0.6766, 0.7524], ["O", 0.512, 0.4963, 0.9616], ["Hf", 0.8765, 0.1065, 0.8609], ["O", 0.7125, 0.1193, 0.8942], ["O", 0.9896, 0.9864, 0.672], ["O", 0.1522, 0.1703, 0.7285], ["O", 0.6769, 0.9893, 0.8388], ["O", 0.4751, 0.9976, 0.9612], ["Hf", 0.0057, 0.6776, 0.7668], ["O", 0.5215, 0.2672, 0.9099], ["O", 0.8277, 0.6505, 0.9636], ["O", 0.6647, 0.6748, 0.724], ["O", 0.9322, 0.0571, 0.8996], ["Hf", 0.6765, 0.1762, 0.815], ["O", 0.1465, 0.6731, 0.7235], ["O", 0.8375, 0.015, 0.7325], ["O", 0.6772, 0.1646, 0.7293], ["O", 0.005, 0.5246, 0.789], ["Hf", 0.3224, 0.1667, 0.7161], ["O", 0.1752, 0.3616, 0.672], ["O", 0.0134, 0.3502, 0.7244], ["O", 0.1755, 0.8411, 0.7891], ["Hf", 0.3571, 0.8541, 0.7026], ["Ti", 0.1893, 0.742, 0.87], ["O", 0.3611, 0.8293, 0.8423], ["Ti", 0.1805, 0.4849, 0.7016], ["Hf", 0.8262, 0.312, 0.7026], ["O", 0.3547, 0.7035, 0.782], ["Hf", 0.9686, 0.6567, 0.9323], ["O", 0.5123, 0.4989, 0.6701], ["O", 0.8174, 0.152, 0.7808], ["O", 0.0064, 0.5085, 0.9617], ["O", 0.3269, 0.526, 0.7271], ["Ti", 0.6176, 0.4379, 0.9297], ["O", 0.3361, 0.1505, 0.9633], ["Hf", 0.1576, 0.4813, 0.9303], ["O", 0.5847, 0.665, 0.8456], ["O", 0.8424, 0.5115, 0.7219], ["O", 0.1695, 0.8443, 0.961], ["O", 0.3198, 0.9896, 0.7263], ["O", 0.1631, 0.3464, 0.9615], ["O", 0.3665, 0.9616, 0.8971], ["O", 0.5274, 0.7972, 0.8981], ["O", 0.8851, 0.7385, 0.7938], ["O", 0.5178, 0.3479, 0.7281], ["O", 0.3385, 0.6501, 0.9601], ["O", 0.6567, 0.8506, 0.778], ["O", 0.9813, 0.3464, 0.9083], ["Hf", 0.656, 0.51, 0.6991], ["O", 0.5232, 0.0109, 0.7852], ["O", 0.229, 0.0893, 0.8396], ["O", 0.1116, 0.5716, 0.8528], ["O", 0.5681, 0.5782, 0.7843], ["O", 0.0035, 0.002, 0.9624], ["Ti", 0.0306, 0.9964, 0.9212], ["O", 0.836, 0.6687, 0.6716], ["Hf", 0.244, 0.2727, 0.8181], ["Ti", 0.0093, 0.6811, 0.6983], ["O", 0.1595, 0.818, 0.6715], ["O", 0.6866, 0.3478, 0.7956], ["O", 0.0747, 0.0812, 0.7902], ["O", 0.9632, 0.8122, 0.9104], ["O", 0.8864, 0.9272, 0.8374], ["Hf", 0.5148, 0.6711, 0.9326], ["O", 0.6865, 0.8383, 0.6719], ["O", 0.8329, 0.1833, 0.671], ["O", 0.9994, 0.5036, 0.6727], ["O", 0.5247, 0.1319, 0.8484], ["Hf", 0.38, 0.1567, 0.8746], ["O", 0.671, 0.3311, 0.9622], ["O", 0.5114, 0.8523, 0.7292], ["O", 0.8228, 0.1741, 0.9619], ["Hf", 0.7905, 0.2712, 0.9269], ["Ti", 0.677, 0.0243, 0.7534], ["Hf", 0.062, 0.4231, 0.8216], ["O", 0.6547, 0.8147, 0.9618], ["Hf", 0.5609, 0.3951, 0.7738], ["O", 0.1443, 0.3518, 0.7862], ["Ti", 0.3559, 0.8502, 0.7995], ["Hf", 0.0591, 0.9204, 0.8192], ["O", 0.8607, 0.2827, 0.8389], ["Ti", 0.4256, 0.5245, 0.865], ["Hf", 0.5361, 0.9548, 0.8745]]}, "definitions": "The barrier for holes is the channel's valence edge less the insulator's, and that for electrons is the insulator's conduction edge less the channel's. By our own rule, the glass's valence edge passes over one filled level for every 20 anions, which in oxides usually puts it 0.2 to 0.7 eV under the highest, and with nitrogen can put it further. Its conduction edge passes over up to as many empty levels that are spread over fewer than ten atoms.", "notes_on_the_results": {"known_limit": "Against 12 measured cases on GaN and SiC, ten of this method's conduction edges were within about 0.8 eV, as often high as low. MgO's was about 3 eV too low, and that of an oxide of Al and Ti 1.5 eV too high. So a change in the barrier for electrons between insulators was no better than predicting none. "}, "run_times": ["r²SCAN and HSE06 on the channel's crystal (8 atoms): 8 s on 16 vCPUs (Intel Xeon).", "melt, quench and vibrations of the glass with PET-MAD, 6 runs (99 atoms): 1,071 to 1,687 s each on 4 vCPUs (AMD EPYC, Intel Xeon).", "r²SCAN relaxation of the glass in the DFT code, 6 runs (99 atoms): 210 to 593 s each on 16 vCPUs (AMD EPYC).", "levels of the glass in the DFT code, once with HSE06 and twice with dielectric-dependent PBE0, 6 runs (99 atoms): 359 to 707 s each on 16 vCPUs (AMD EPYC, Intel Xeon).", "melt and quench of the insulator on the channel with PET-MAD, 10 runs (270 atoms): 765 to 1,961 s each on 16 vCPUs (AMD EPYC, Intel Xeon).", "r²SCAN relaxation of the stack in the DFT code, 10 runs (366 atoms): 201 to 482 s each on 16 vCPUs (AMD EPYC)."]}